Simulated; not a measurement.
{"material": "amorphous Al₅₀Si₂₄Zr₁₄Hf₁₂ oxynitride with 9% N", "family": "amorphous high-κ oxides", "design": {"base": "Al", "second": "Hf", "second_percent": 12, "third": "Zr", "third_percent": 14, "fourth": "Si", "fourth_percent": 24, "nitrogen": 9}, "nominal_atomic_percent": {"Al": 18.69, "Hf": 4.49, "N": 5.64, "O": 56.98, "Si": 8.97, "Zr": 5.23}, "method": "One cell of this glass, which learned potentials quenched from the melt and DFT then relaxed. One cell's values scatter about the glass's. Springs kept the hot anions from pairing. So fast a quench leaves more disorder than a real glass has, and the composition may really crystallise or unmix. VASP then calculated the cells in r²SCAN+rVV10 at one k-point, without spin. A cell counts as relaxed if no force is over 0.15 eV/Å. A learned potential proposes how the ions follow a strain or a field, and directions in which it slides are pinned. That can leave one cell's modulus a fifth too high. The moduli are Voigt's averages, an upper bound. Neighbours are counted within 1.32 times the cation's usual distance to its three nearest anions, and their means are over the cations. The mean bond length averages each kind of bond's median. The formation energy is from the elements' crystals and molecules, whose runs had their own cutoff and k-meshes, with no correction. The electrons' responses are plain r²SCAN's. The spectrum is of independent electrons on a finer mesh, with the empty bands raised by HSE06's shift. Tauc's line is fitted where α is 30,000 to 200,000 per cm, and no gap is given where it ends well below the cells' lowest transitions. The index is at 633 nm, from ε∞ in a finite field, with that spectrum's dispersion.", "check_against_measurements": {"summary": "Against measurements on dense films and bulk glasses of oxides and oxynitrides, this method's mean error, and its root-mean-square error in a change, were: density 1% low and 5% (45 cases); Young's modulus 18% low and 21% (29 cases); index 1% high and 3% (34 cases); dielectric constant κ 3% low and 37% (76 cases); Tauc gap 13% low and 23% (31 cases, and 1 with no value). Over amorphous materials of all sorts, they were 1% high and 2% for 50 bond lengths, and 1% high and 13% for 53 coordination numbers. No formation energy or thermal conductivity was compared.", "properties": {"density": {"bar": "met", "least_change_taken_as_resolved": "12%"}, "Young's modulus": {"bar": "missed, with an error in a change of 21% (23% among films), against a bar of 11% and 64% for predicting no change", "least_change_taken_as_resolved": "26%"}, "refractive index": {"bar": "missed, with an error in a change of 4.1% among films, against a bar of 3.5% and 19% for predicting no change", "least_change_taken_as_resolved": "7%"}, "dielectric constant κ": {"bar": "missed, with an error in a change of 37% (45% among films), against a bar of 15% and 90% for predicting no change", "least_change_taken_as_resolved": "57%"}, "Tauc gap": {"bar": "missed, with an error in a change of 23%, against a bar of 9% and 39% for predicting no change", "least_change_taken_as_resolved": "26%"}, "mean bond length": {"bar": "missed, with an error in a change of 2.7% among films, against a bar of 2% and 22% for predicting no change", "least_change_taken_as_resolved": "4%"}, "mean coordination number": {"bar": "missed, with an error in a change of 13% (15% among films), against a bar of 10% and 69% for predicting no change", "least_change_taken_as_resolved": "17%"}}}, "atoms_in_the_cell": {"Al": 19, "Hf": 4, "N": 5, "O": 57, "Si": 9, "Zr": 5}, "density_g_per_cm3": 4.142, "youngs_modulus_gpa": 116.174, "mean_coordination": 4.73, "mean_bond_length_angstrom": 1.875, "formation_energy_ev_per_atom": -3.089, "bulk_modulus_gpa": 100.417, "shear_modulus_gpa": 44.437, "failures": [], "structure_from_the_learned_potential": {"cubic_cell_side_angstrom": 10.554, "positions_angstrom": {"Al": [[2.24, 5.281, 8.673], [8.717, 7.89, 2.89], [4.587, 1.956, 0.845], [4.326, 1.559, 5.453], [0.915, 9.483, 3.349], [2.312, 9.559, 5.936], [8.907, 2.985, 3.053], [6.081, 2.907, 3.108], [1.579, 1.448, 1.612], [9.816, 8.14, 8.536], [4.09, 2.298, 8.469], [3.689, 10.529, 3.115], [5.364, 5.93, 6.601], [0.115, 7.087, 1.225], [5.765, 8.683, 1.52], [3.551, 4.269, 4.358], [1.967, 3.021, 6.964], [10.131, 9.925, 0.02], [6.831, 8.446, 6.402]], "Hf": [[2.34, 4.803, 1.149], [10.11, 3.631, 10.29], [4.136, 8.027, 8.601], [10.425, 1.368, 4.813]], "N": [[2.267, 4.608, 3.197], [0.579, 9.815, 5.196], [6.411, 1.947, 1.454], [8.159, 7.812, 9.357], [2.849, 9.379, 7.69]], "O": [[0.887, 0.746, 3.084], [3.208, 3.825, 8.263], [3.439, 5.953, 10.026], [2.621, 1.496, 7.709], [3.802, 5.559, 5.594], [7.249, 8.727, 2.408], [1.164, 4.652, 7.267], [1.078, 5.017, 10.007], [8.641, 6.501, 3.927], [8.23, 2.35, 9.745], [7.526, 3.824, 3.612], [5.225, 10.03, 2.556], [9.122, 0.428, 6.152], [6.748, 6.758, 5.876], [3.934, 1.246, 9.892], [8.627, 1.395, 3.736], [0.145, 5.436, 2.122], [6.592, 6.041, 0.334], [10.419, 10.032, 8.709], [7.759, 10.474, 8.817], [0.113, 2.282, 8.981], [1.918, 6.975, 1.324], [0.062, 6.976, 7.483], [6.389, 9.698, 5.299], [8.764, 9.241, 4.221], [5.607, 1.567, 4.212], [8.843, 6.954, 1.282], [2.697, 6.698, 7.669], [0.575, 5.774, 4.988], [5.163, 1.862, 7.001], [4.564, 7.661, 6.476], [4.947, 4.109, 3.419], [8.701, 8.546, 6.75], [3.073, 8.908, 10.323], [3.15, 2.913, 5.479], [1.072, 0.246, 0.425], [5.337, 6.148, 8.336], [0.04, 8.189, 10.31], [2.351, 7.948, 5.15], [6.034, 8.8, 7.956], [3.338, 1.347, 2.03], [6.129, 4.315, 6.356], [2.528, 9.259, 2.501], [10.353, 3.48, 3.88], [5.736, 3.28, 8.831], [3.363, 0.125, 4.89], [8.741, 0.247, 0.758], [0.501, 2.27, 6.34], [1.214, 3.034, 1.006], [9.046, 2.79, 1.368], [5.901, 9.041, 10.372], [8.9, 5.193, 9.903], [7.819, 2.5, 7.098], [4.082, 3.695, 0.655], [10.435, 8.41, 2.468], [9.173, 4.958, 6.476], [4.422, 7.597, 1.655]], "Si": [[6.35, 3.009, 7.312], [0.067, 5.652, 6.565], [3.141, 6.976, 6.098], [9.488, 9.459, 5.661], [7.942, 1.699, 0.655], [8.104, 6.493, 10.451], [2.99, 8.172, 1.247], [7.056, 9.084, 9.224], [0.685, 4.899, 3.59]], "Zr": [[7.012, 10.452, 3.673], [9.096, 1.29, 8.117], [2.138, 0.072, 9.083], [5.215, 4.988, 9.968], [7.846, 5.253, 5.088]]}}, "structure_relaxed_by_dft": {"cubic_cell_side_angstrom": 10.536, "positions_angstrom": {"Al": [[2.244, 5.275, 8.656], [8.706, 7.876, 2.893], [4.574, 1.946, 0.846], [4.325, 1.555, 5.441], [0.911, 9.461, 3.359], [2.306, 9.555, 5.933], [8.889, 2.988, 3.036], [6.073, 2.914, 3.092], [1.567, 1.445, 1.616], [9.781, 8.132, 8.509], [4.097, 2.279, 8.453], [3.68, 10.514, 3.114], [5.366, 5.918, 6.581], [0.11, 7.068, 1.214], [5.748, 8.644, 1.539], [3.559, 4.271, 4.339], [1.985, 3.024, 6.953], [10.112, 9.896, 0.03], [6.782, 8.432, 6.4]], "Hf": [[2.34, 4.796, 1.148], [10.102, 3.624, 10.269], [4.122, 8.0, 8.611], [10.389, 1.374, 4.804]], "N": [[2.257, 4.589, 3.188], [0.571, 9.787, 5.204], [6.395, 1.96, 1.439], [8.134, 7.802, 9.343], [2.834, 9.344, 7.692]], "O": [[0.875, 0.74, 3.089], [3.205, 3.807, 8.256], [3.441, 5.955, 10.0], [2.63, 1.483, 7.683], [3.817, 5.566, 5.556], [7.231, 8.699, 2.421], [1.171, 4.646, 7.255], [1.08, 5.019, 9.988], [8.667, 6.488, 3.938], [8.216, 2.36, 9.719], [7.513, 3.827, 3.591], [5.212, 10.007, 2.554], [9.101, 0.437, 6.141], [6.751, 6.748, 5.861], [3.934, 1.234, 9.877], [8.587, 1.399, 3.716], [0.135, 5.41, 2.099], [6.571, 6.041, 0.343], [10.376, 10.01, 8.693], [7.706, 10.474, 8.82], [0.123, 2.272, 8.951], [1.908, 6.956, 1.324], [0.074, 6.98, 7.463], [6.366, 9.707, 5.312], [8.748, 9.223, 4.218], [5.589, 1.575, 4.19], [8.822, 6.944, 1.289], [2.713, 6.672, 7.639], [0.583, 5.764, 4.979], [5.169, 1.838, 6.984], [4.581, 7.661, 6.467], [4.944, 4.125, 3.382], [8.67, 8.542, 6.76], [3.074, 8.89, 10.32], [3.174, 2.925, 5.472], [1.067, 0.244, 0.427], [5.335, 6.127, 8.317], [0.04, 8.166, 10.287], [2.373, 7.956, 5.124], [6.004, 8.789, 7.96], [3.324, 1.35, 2.032], [6.115, 4.3, 6.33], [2.519, 9.249, 2.498], [10.325, 3.474, 3.879], [5.732, 3.272, 8.805], [3.351, 0.133, 4.882], [8.728, 0.246, 0.753], [0.536, 2.276, 6.301], [1.207, 3.027, 1.001], [9.039, 2.782, 1.357], [5.874, 9.006, 10.376], [8.886, 5.186, 9.888], [7.821, 2.498, 7.062], [4.065, 3.679, 0.646], [10.419, 8.393, 2.465], [9.158, 4.948, 6.483], [4.406, 7.561, 1.688]], "Si": [[6.348, 2.996, 7.285], [0.071, 5.646, 6.556], [3.16, 6.977, 6.071], [9.465, 9.443, 5.663], [7.922, 1.701, 0.647], [8.086, 6.486, 10.436], [2.983, 8.153, 1.261], [7.027, 9.069, 9.225], [0.676, 4.888, 3.577]], "Zr": [[6.998, 10.434, 3.673], [9.07, 1.276, 8.114], [2.137, 0.074, 9.074], [5.214, 4.973, 9.948], [7.839, 5.238, 5.077]]}}, "run_times": ["melt and quench on the learned potential PET-MAD-S 1.6 (with VASP's single points, to correct its pressure), 6 runs (99 to 104 atoms): 2,924 to 10,960 s each on 4 vCPUs (AMD EPYC, Intel Xeon).", "r²SCAN+rVV10 relaxation in VASP, 6 runs (99 to 104 atoms): 203 to 682 s each on 16 vCPUs (AMD EPYC, Intel Xeon).", "r²SCAN response to a field in VASP, 4 runs (99 to 104 atoms): 760 to 1,823 s each on 16 vCPUs (AMD EPYC, Intel Xeon).", "r²SCAN+rVV10 force constants in VASP, 4 runs (99 to 104 atoms): 438 to 741 s each on 16 vCPUs (AMD EPYC).", "r²SCAN+rVV10 elastic constants in VASP, 6 runs (99 to 104 atoms): 614 to 1,109 s each on 16 vCPUs (AMD EPYC, Intel Xeon).", "HSE06 levels in VASP, 4 runs (99 to 104 atoms): 147 to 191 s each on 16 vCPUs (AMD EPYC).", "r²SCAN optical spectrum in VASP, 4 runs (99 to 104 atoms): 413 to 859 s each on 16 vCPUs (AMD EPYC, Intel Xeon)."]}